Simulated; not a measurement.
{"formula": "MnTa2Se4", "space_group": "C2/m", "property": "relaxed structure and formation energy", "method": {"name": "r²SCAN", "program": "dft", "known_error": "On magnetic metals in our tests, it missed measured formation enthalpies by 0.08 eV per atom and volumes by 2% on average. Its competing phases and elements may have used any of our builds. Put on one zero, their energies agreed within 0.13 meV per atom in nine of ten, but about one magnetic run in fifty ended in another state."}, "notes": ["A learned potential took the relaxation's first steps, and DFT finished it. No distortion of lower symmetry was looked for, except any that an order of spins or orbitals brings, so the crystal may be unstable against one.", "The values with spin–orbit coupling rest on a further run, with no atom moved and the spins started along c. All the others leave it out.", "The hull is built from a list of measured and predicted phases of these elements, in the same method. Most of those were relaxed by a learned potential and then loosely by DFT, which in a few left the potential's cell as it was.", "In our tests the cohesive energies of 22 transition metals missed by 0.4 eV per atom on average, and a compound carries its elements' errors in proportion.", "The states at the Fermi level are averaged over about 0.1 eV.", "A label such as Se1 counts that element's sites, in the structure's order.", "The formation energy is relative to antiferromagnetic δ-Mn (lower in r²SCAN than its usual form), bcc Ta and trigonal Se.", "Our list of phases has no other structure of this formula, so none was compared.", "A non-collinear magnetic order, of which none was calculated, may be lower.", "Without a U, r²SCAN can turn an insulating sulfide or selenide with moments into a metal, as r²SCAN did GaV₄S₈ in our tests, though most such metals had no gap in HSE06 either.", "r²SCAN can give a metal moments that are too large, or that the real one lacks, and can choose the wrong order."], "structure": {"cell": {"a": 14.242, "b": 3.485, "c": 6.315, "beta": 115.18}, "sites": [["Mn", "2a", 0, 0, 0], ["Ta", "4i", 0.2534, 0, 0.3175], ["Se", "4i", 0.1053, 0, 0.4536], ["Se", "4i", 0.3572, 0, 0.0203]], "relaxed_in": "r²SCAN", "before_relaxation": {"source": "a calculated one from the Alexandria database", "space_group": "C2/m", "cell": {"a": 14.168, "b": 3.513, "c": 6.351, "beta": 115.79}, "sites": [["Mn", "2a", 0, 0, 0], ["Ta", "4i", 0.2536, 0, 0.3162], ["Se", "4i", 0.104, 0, 0.4526], ["Se", "4i", 0.3586, 0, 0.0239]]}}, "values": {"formation_energy_eV_per_atom": -0.902, "energy_above_hull_meV_per_atom": 23, "cohesive_energy_eV_per_atom": 5.08, "band_gap_eV": 0.0, "states_at_fermi_level_per_eV_per_atom": 0.28, "unenhanced_sommerfeld_coefficient_mJ_per_K2_per_mol_of_atoms": 0.66, "density_g_per_cm3": 8.58, "volume_Å3_per_atom": 20.26, "magnetic_order": "antiferromagnetic", "kind_of_order_is_decided_in_this_method": true, "net_moment_μB_per_formula_unit": 0.0, "formation_energy_with_spin_orbit_eV_per_atom": -0.898, "band_gap_with_spin_orbit_eV": 0.0, "states_at_fermi_level_with_spin_orbit_per_eV_per_atom": 0.27, "dimensions_of_bonding": 3, "is_polar": false, "nearest_neighbours_Å": {"Ta–Se": 2.59, "Mn–Se": 2.61}, "neighbours": {"Mn": "6 Se (2 at 2.61 and 4 at 2.72 Å) and 2 Ta at 3.30 Å [MnSe₆ octahedron, angles 80 to 100°]", "Ta": "6 Se at 2.59 to 2.84 Å, 4 Ta (2 at 2.92 and 2 at 3.49 Å) and 1 Mn at 3.30 Å [TaSe₆ octahedron, angles 77 to 111°]", "Se1": "3 Ta (2 at 2.59 and 1 at 2.60 Å) and 1 Mn at 2.61 Å", "Se2": "3 Ta (2 at 2.69 and 1 at 2.84 Å) and 2 Mn at 2.72 Å"}, "shortest_distances_of_other_pairs_Å": {"Mn–Mn": 3.49}, "lowest_mixture_of_other_formulas": [{"formula": "MnTa4Se8", "space_group": "P6_3/mmc", "share_of_atoms": 0.714, "formation_energy_eV_per_atom": -0.966, "structure_is_by_analogy": true}, {"formula": "MnSe", "space_group": "F-43m", "share_of_atoms": 0.176, "formation_energy_eV_per_atom": -0.94, "structure_is_from": "the Materials Project"}, {"formula": "Ta3Se2", "space_group": "Aem2", "share_of_atoms": 0.11, "formation_energy_eV_per_atom": -0.63, "structure_is_by_analogy": true}], "energy_above_that_mixture_meV_per_atom": 23}, "notes_on_the_results": {"notes": ["Through its 6 Se, Mn shares faces with 2 Ta, edges with 2 Mn, and corners with 12 Ta. Through its 6 Se, Ta shares a face with 1 Mn, edges with 6 Ta, and corners with 6 Mn.", "The MnSe in the mixture lies 40 meV per atom below its usual form, which is in space group Fm-3m (COD 1541251).", "It has no gap, as the valence and conduction bands overlap, by at least 0.45 eV.", "With spin–orbit coupling it has no gap, as the valence and conduction bands overlap by at least 0.41 eV. Without it there is none, as they overlap by at least 0.45 eV. The two overlaps come from different k-points, so a change in them needn't all be the coupling's."]}, "run_times": {"relaxation_and_ground_state": ["The learned potential PET-OMat, first guess at the structure, which DFT may not use (7 atoms): 12 s on 4 vCPUs (AMD EPYC).", "r²SCAN single point, 6 runs (7 atoms, spin-polarised): from 11 s (64 k-points) to 24 s (288 k-points, light settings) on 4 vCPUs (AMD EPYC), summing to 1.8 min.", "r²SCAN single point, 14 runs (spin-polarised): from 10 s (14 atoms, 120 k-points, light settings) to 92 s (28 atoms, 192 k-points) on 16 vCPUs (AMD EPYC), summing to 8.1 min.", "r²SCAN relaxation, 3 runs (spin-polarised): from 25 s (7 atoms, 288 k-points, 7 steps) to 65 s (28 atoms, 80 k-points, 5 steps) on 16 vCPUs (AMD EPYC), summing to 2.0 min.", "r²SCAN single point with band energies, 3 runs (14 atoms, 384 k-points, spin-polarised): from 45 s (bands at 53 k-points) to 83 s (bands at 454 k-points) on 16 vCPUs (AMD EPYC), summing to 2.9 min.", "r²SCAN single point with density of states (14 atoms, 64 k-points, 512-point k-mesh for the density of states, spin-polarised): 29 s on 16 vCPUs (AMD EPYC).", "r²SCAN+SOC single point with density of states (14 atoms, 64 k-points, 512-point k-mesh for the density of states): 2.6 min on 16 vCPUs (AMD EPYC).", "r²SCAN+SOC single point with band energies (14 atoms, 64 k-points, bands at 16 k-points): 62 s on 16 vCPUs (AMD EPYC).", "Together these used 4.7 vCPU-hours."]}}